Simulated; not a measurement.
{"reaction": "Zr(NMe2)3(iPr-amd) → Zr(NMe2)3 + iPr-amd", "what": "Loss of iPr-amd from (N,N'-diisopropylacetamidinato)tris(dimethylamido)zirconium as a radical, in the gas", "ligands": {"NMe2": "dimethylamido", "iPr-amd": "N,N'-diisopropylacetamidinato"}, "about": "Each species is calculated as one uncharged molecule in vacuum, in its lowest form found, whatever its form in a real solid, liquid or vapour. Molecules are chosen to fill series, and some have never been made.", "series": ["Loss of iPr-amd from M(NMe2)3(iPr-amd) as a radical, in the gas", "Loss of X from Zr(NMe2)3X as a radical, in the gas"], "method": {"program": "The DFT code, in Gaussian basis sets, with all electrons and scalar relativity (X2C).", "structures": "Shapes, conformers and spins were searched with the learned potential OrbMol-v2. The lowest few of each spin were then relaxed in PBE0-D3(BJ), which also gave the harmonic vibrations. That used x2c-TZVPPall on C and H, and the energies' basis on other atoms.", "energies": "Single points on those structures, each with a search for lower electronic states, in x2c-TZVPPall (quadruple zeta from K on) with added diffuse functions, and with no counterpoise correction. Open shells are unrestricted, and so is a singlet where that lowers it. Each species has the spin that is lowest in ωB97M-V, which is the main method. ωB97M(2) is a double hybrid. Its second-order term can fail badly for a partly filled d shell, above all in the first row.", "thermal_terms": "An ideal gas at 1 bar, of rigid rotors with PBE0-D3(BJ)'s unscaled harmonic vibrations. The entropy of modes under about 100 cm⁻¹ is damped by Grimme's formula. Only one conformer counts, so entropies and free energies of floppy molecules are rough. All the methods share these terms, and the spin–orbit shift.", "charges_and_bond_orders": "Intrinsic charges and spin populations come from the DFT code's own form of intrinsic atomic orbitals, and bond orders are Wiberg–Mayer indices in similar orbitals.", "spin_orbit_coupling": "Its shift is that of self-consistent two-component PBE0, in a triple-zeta basis with spin–orbit core potentials on heavy atoms. A light degenerate radical has its first-order lowering instead, and a free F, Cl or Br atom has its hydride's shift plus that lowering (an atom's from the DFT code's built-in PBE atom)."}, "check_against_measurements": "This reaction counts as unchecked, as the check had too few cases like it. On 30 measured transition metals' bond enthalpies (nearly all to F, Cl or methyl, and none of them to Zr or Hf), ωB97M-V is off by a mean of 18 kJ/mol (4.8%), and passes the marks that were set beforehand.", "check_of_the_search": "Of 139 random reactions that were searched again, with 2.5 times the effort and other random starts, 0 of 263 species and 2 of 32 saddles came out over 4 kJ/mol lower. The largest fall in a barrier was 41 kJ/mol (13%). The reaction enthalpies moved by a mean of 0.1 kJ/mol (0.04%). That leaves out 1 whose repeat hadn't ended.", "products_less_reactants": {"enthalpy_at_298_K_kJ_per_mol": {"ωB97M-V": 461.6, "PBE0-D3(BJ)": 438.0, "r²SCAN-D4": 421.6, "ωB97M(2)": 462.3}, "agreement": "The 4 values agree on its sign. They span 41 kJ/mol, or 9% of ωB97M-V's.", "its_parts_kJ_per_mol": {"ωB97M-V electronic energy": 470.1, "spin–orbit shift": -0.1, "PBE0-D3(BJ) zero-point energy": -9.0, "heating to 298 K": 0.5}, "PBE0-D3(BJ)_entropy_at_298_K_J_per_mol_K": 220, "ωB97M-V_Gibbs_energy_at_1_bar_kJ_per_mol": {"298 K": 396, "500 K": 350, "700 K": 305}, "D3(BJ)_dispersion's_part_of_PBE0's_value_kJ_per_mol": 48.0}, "the_broken_bond_in_PBE0-D3(BJ)": {"ligand": "iPr-amd", "binds": "by 2 of its 2 possible donor atoms", "distances_Å": {"Zr–N": [2.229, 2.328]}, "sum_of_those_bonds'_orders": 0.92, "ligand's_intrinsic_charge_e": -0.37, "ligand's_Bader_charge_e": -0.67, "electronic_energy_to_part_the_unrelaxed_fragments_kJ_per_mol": 519, "their_relaxation_afterwards_kJ_per_mol": {"the rest": -44, "the ligand": -29}}, "ceilings_on_the_rate": {"method": "A rough ceiling, as no path was searched: the equilibrium constant, times the rate at which the two products would rejoin if every collision of hard spheres 5 Å across did so, and at most kT/h. A barrier to rejoining, a change of spin or the need to line up makes the real rate lower, perhaps by powers of ten. It's the forward rate alone, in the high-pressure limit, so a small molecule at a reactor's pressure can be far slower, and a surface far faster. The rates aren't checked against measurements, and an error of 10 kJ/mol changes one 8-fold at 300 °C. The methods share their entropies, whose error can be tenfold too, and isn't in the spread.", "200 °C": {"log10_of_the_rate_per_s": {"ωB97M-V": -29.7, "PBE0-D3(BJ)": -27.1, "r²SCAN-D4": -25.3, "ωB97M(2)": -29.8}, "spread_across_methods_in_powers_of_ten": 4.5, "in_ωB97M-V": {"set_by": "the products' parting", "ΔH_kJ_per_mol": 460, "log10_of_the_prefactor_of_exp(−ΔH/RT)_per_s": 21.0}}, "300 °C": {"log10_of_the_rate_per_s": {"ωB97M-V": -20.8, "PBE0-D3(BJ)": -18.7, "r²SCAN-D4": -17.2, "ωB97M(2)": -20.9}, "spread_across_methods_in_powers_of_ten": 3.7, "in_ωB97M-V": {"set_by": "the products' parting", "ΔH_kJ_per_mol": 458, "log10_of_the_prefactor_of_exp(−ΔH/RT)_per_s": 20.9}}, "400 °C": {"log10_of_the_rate_per_s": {"ωB97M-V": -14.6, "PBE0-D3(BJ)": -12.8, "r²SCAN-D4": -11.5, "ωB97M(2)": -14.6}, "spread_across_methods_in_powers_of_ten": 3.2, "in_ωB97M-V": {"set_by": "the products' parting", "ΔH_kJ_per_mol": 457, "log10_of_the_prefactor_of_exp(−ΔH/RT)_per_s": 20.9}}}, "species": [{"species": "Zr(NMe2)3(iPr-amd)", "name": "(N,N'-diisopropylacetamidinato)tris(dimethylamido)zirconium", "formula": "C14H35N5Zr", "spin": "singlet", "starts_relaxed": {"by the learned potential": 48, "by DFT, until clearly higher": 2}, "in_PBE0-D3(BJ)": {"bonds_to_the_centre": [{"ligand": "NMe2", "count": 1, "distances_Å": {"Zr–N": 2.089}, "bond_order": 0.86, "relaxed_force_constant_N_per_m": 246, "ligand's_intrinsic_charge_e": -0.39}, {"ligand": "NMe2", "count": 1, "distances_Å": {"Zr–N": 2.038}, "bond_order": 0.99, "relaxed_force_constant_N_per_m": 277, "ligand's_intrinsic_charge_e": -0.31}, {"ligand": "NMe2", "count": 1, "distances_Å": {"Zr–N": 2.048}, "bond_order": 0.97, "relaxed_force_constant_N_per_m": 271, "ligand's_intrinsic_charge_e": -0.33}, {"ligand": "iPr-amd", "count": 1, "binds": "by 2 of its 2 possible donor atoms", "distances_Å": {"Zr–N": [2.229, 2.328]}, "sum_of_those_bonds'_orders": 0.92, "ligand's_intrinsic_charge_e": -0.37}], "angles_degrees": {"N–Zr–N": [58, 95, 96, 97, 98, 116, 119, 120, 155]}, "centre's_charge_e": {"intrinsic": 1.41, "Bader": 2.45}, "dipole_moment_D": 2.71, "highest_filled_level_eV": -5.32, "orbital_gap_eV": 4.96, "zero_point_energy_kJ_per_mol": 1281.1, "entropy_at_298_K_J_per_mol_K": 773, "strongest_harmonic_infrared_bands_[cm⁻¹,km/mol]": [[985, 338], [1590, 433], [2943, 311], [2957, 369], [2968, 273]], "atoms_Å": "Zr 0.000 0.000 0.000; C 0.798 -2.870 -0.905; N 0.288 -1.591 -1.322; C -0.064 -1.615 -2.717; H 0.053 -3.677 -1.008; H 1.115 -2.843 0.141; H 1.671 -3.173 -1.506; H 0.799 -1.885 -3.346; H -0.420 -0.636 -3.044; H -0.855 -2.350 -2.940; C 1.014 2.116 -2.116; N -0.051 1.494 -1.385; C -1.356 1.941 -1.791; H 1.018 3.209 -1.986; H 0.942 1.919 -3.197; H 1.984 1.744 -1.777; H -2.139 1.431 -1.215; H -1.494 3.020 -1.630; H -1.552 1.740 -2.856; C 3.031 -0.382 0.355; N 1.763 -0.232 1.017; C 1.860 -0.427 2.438; H 3.753 0.384 0.673; H 2.913 -0.303 -0.729; H 3.486 -1.364 0.559; H 0.883 -0.309 2.912; H 2.241 -1.428 2.690; H 2.541 0.301 2.906; C -2.090 -3.042 1.704; C -2.739 -1.907 0.920; C -3.039 -2.332 -0.507; N -1.896 -0.732 0.914; C -2.023 0.253 1.807; C -3.130 0.286 2.818; N -1.083 1.165 1.699; C -1.065 2.410 2.430; C -2.071 3.401 1.855; C 0.339 2.987 2.376; H -2.734 -3.924 1.730; H -1.880 -2.740 2.733; H -1.144 -3.324 1.237; H -3.694 -1.665 1.402; H -2.109 -2.561 -1.029; H -3.542 -1.530 -1.051; H -3.679 -3.216 -0.523; H -3.010 1.111 3.515; H -4.094 0.394 2.318; H -3.160 -0.647 3.382; H -1.315 2.237 3.487; H -3.088 3.007 1.895; H -1.830 3.605 0.810; H -2.049 4.345 2.405; H 1.063 2.296 2.809; H 0.391 3.932 2.919; H 0.627 3.167 1.337"}}, {"species": "Zr(NMe2)3", "name": "tris(dimethylamido)zirconium", "formula": "C6H18N3Zr", "spin": "doublet", "⟨S²⟩_in_ωB97M-V": 0.752, "starts_relaxed": {"by the learned potential": 32, "by DFT, until clearly higher": 1}, "in_PBE0-D3(BJ)": {"bonds_to_the_centre": [{"ligand": "NMe2", "count": 3, "distances_Å": {"Zr–N": 2.038}, "bond_order": 1.01, "relaxed_force_constant_N_per_m": 280, "ligand's_intrinsic_charge_e": -0.32}], "angles_degrees": {"N–Zr–N": [120]}, "centre's_charge_e": {"intrinsic": 0.97, "Bader": 1.82}, "centre's_intrinsic_spin_population": 1.06, "dipole_moment_D": 0.15, "highest_filled_level_eV": -3.89, "orbital_gap_eV": 3.01, "zero_point_energy_kJ_per_mol": 639.4, "entropy_at_298_K_J_per_mol_K": 526, "strongest_harmonic_infrared_bands_[cm⁻¹,km/mol]": [[549, 135], [982, 383], [1288, 153], [2968, 727], [3006, 228]], "atoms_Å": "Zr 0.000 0.000 0.000; C 1.768 2.464 -0.883; N 0.737 1.900 -0.054; C 0.171 2.877 0.843; H 2.158 1.722 -1.584; H 1.389 3.305 -1.481; H 2.613 2.841 -0.289; H 0.935 3.313 1.503; H -0.584 2.424 1.495; H -0.311 3.705 0.303; C -2.217 -1.719 1.071; N -1.838 -0.353 0.808; C -2.877 0.574 1.168; H -1.401 -2.409 0.830; H -3.095 -2.025 0.484; H -2.457 -1.877 2.132; H -3.108 0.536 2.243; H -2.591 1.600 0.924; H -3.810 0.362 0.627; C 2.380 -1.300 -1.291; N 0.989 -1.499 -0.965; C 0.509 -2.780 -1.409; H 2.557 -1.315 -2.376; H 3.017 -2.074 -0.840; H 2.740 -0.338 -0.911; H -0.555 -2.899 -1.192; H 0.632 -2.901 -2.495; H 1.046 -3.610 -0.926"}}, {"species": "iPr-amd", "name": "the neutral radical of the N,N'-diisopropylacetamidinato ligand", "formula": "C8H17N2", "smiles": "CC([N]C(C)C)=NC(C)C", "spin": "doublet", "⟨S²⟩_in_ωB97M-V": 0.785}], "run_times": ["search over shapes, conformers and spins, with the learned potential OrbMol-v2, 3 runs (27 to 55 atoms): 97 to 1,681 s each on 4 vCPUs (AMD EPYC).", "PBE0-D3(BJ) relaxations and vibrations, in the DFT code (55 atoms): 1,420 s on 32 vCPUs (AMD EPYC).", "single points in four functionals, with PBE0's charges and bond orders, in the DFT code (55 atoms): 507 s on 32 vCPUs (AMD EPYC).", "PBE0-D3(BJ) relaxations and vibrations, in the DFT code (28 atoms): 262 s on 16 vCPUs (AMD EPYC).", "single points in four functionals, with PBE0's charges and bond orders, in the DFT code (28 atoms): 202 s on 16 vCPUs (AMD EPYC).", "PBE0-D3(BJ) relaxations and vibrations, in the DFT code (27 atoms): 157 s on 8 vCPUs (AMD EPYC).", "single points in four functionals, with PBE0's charges and bond orders, in the DFT code (27 atoms): 99 s on 8 vCPUs (AMD EPYC).", "PBE0 single points without and with spin–orbit coupling, in the DFT code (55 atoms): 88 s on 16 vCPUs (AMD EPYC).", "PBE0 single points without and with spin–orbit coupling, in the DFT code, 2 runs (27 to 28 atoms): 133 to 185 s each on 8 vCPUs (AMD EPYC).", "PBE0-D3(BJ) single points of the two unrelaxed fragments, in the DFT code (28 atoms): 33 s on 16 vCPUs (AMD EPYC)."]}